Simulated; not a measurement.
{"film": "amorphous Ta₂O₅", "guest": "Ni", "method": "Plane-wave PAW DFT in our DFT code, at Γ, in fixed periodic cells with one added atom of the guest. Many starts were proposed by a learned potential, and r²SCAN found every structure here, with a cutoff of 330 eV, coarse grids and a held total spin. Energies are single points at those structures, with a free spin and the program's search for lower electronic states, in r²SCAN, r²SCAN+rVV10 and PBEsol at 570 eV, and in HSE06 and DD-PBE0 at 510 eV. (The cutoffs are smooth, and the program's warnings quote their upper ends, 10% higher.) Another method may prefer another site, spin or path than r²SCAN's. DD-PBE0 is PBE0 with 1/ε∞ of exact exchange, here 0.23. A full shell with a wide gap was tested for a magnetic state only in r²SCAN. There is no spin–orbit coupling, and no thermal or zero-point term. A cell's highest filled and lowest empty Kohn–Sham levels are given where they lie at the guest, shifted for its images, which can put them outside the gap.", "cells": "The film is modelled by 6 periodic cells, with no surface, which were chosen from 8 for a low energy and a wide gap. First the learned potential PET-MAD-S 1.6 quenched them from the melt at a median rate of about 70 K/ps, with springs to keep hot anions from pairing. r²SCAN, in an earlier build of our DFT code, then aged each by keeping whichever of over 100 local disturbances lowered it, and r²SCAN+rVV10 relaxed it to zero stress. This record uses 3 of them.", "check_against_measurements": "We found no measured energy of solution or charge level to check these against. Ten ions' bonds in silica, two silicate glasses and As₂Se₃ were a mean of 3.7% from those in X-ray absorption, and mostly too long, which missed our mark of 3%. The measured ions have compensating charges nearby, which these lack, and six are in a glass of another composition.", "known_errors": "Cells scatter by a median 0.14 eV, and in 10 trials another seed's first search moved the stablest energy by a mean of 0.15 eV (each about 6% of a typical one), and at worst by 0.65 eV. In cells four times as large, 9 energies at charge +1 moved by a mean of 0.02 eV (about 1%), 16 at +2 by 0.10 eV (2%), and 10 at higher charges by 0.25 eV (5%), and at worst by 0.53 eV. About a tenth of charged sites have a potential that is centred away from the guest, and can be further off. VASP's r²SCAN, at the same structures, differed from 21 energies of solution by a mean of 0.04 eV (1.5%). A search twice as hard found a site over 0.1 eV lower for 16 of 81 charges, and ended that much higher for 3. Real films have rarer and deeper sites, and other defects, than a few small cells do, and their density may differ.", "film_alone": {"atoms_in_a_cell": {"O": 75, "Ta": 30}, "density_g_per_cm3": 7.82, "r²SCAN_permittivity_at_Γ_as_a_median_of_three_cells": {"static": 22.33, "optical": 4.35}, "gap_at_Γ_eV": {"r²SCAN": 3.74, "r²SCAN+rVV10": 3.73, "PBEsol": 3.27, "HSE06": 4.81, "DD-PBE0": 5.39}}, "definitions": "An energy of solution is that of moving one atom from its own crystal (ferromagnetic fcc Ni, relaxed in each semilocal method on a dense mesh), or from the vacuum, to the lowest site found in a cell. Any electrons go to or from the middle of that method's gap. A real contact sets another Fermi level, and each eV higher adds the charge × 1 eV, so a negative energy needn't mean that the metal dissolves. A charge is the whole cell's, and needn't be the guest's oxidation state. Its images are corrected by Kumagai and Oba's scheme. Charges from −1 to +3 were tried. A learned potential relaxed over 100 starts in a cell, in its voids and its bonds, and at each charge r²SCAN relaxed the lowest few and some others. In cell 1 r²SCAN also started from low sites found there for Co, Ru and Ge. In cell 2 r²SCAN also started from low sites found there for Ge and Sn. In cell 3 r²SCAN also started from low sites found there for W and Al. The guest replaces no atom, so a slow reaction with the film could end lower. A charge has values only if r²SCAN leaves no loose electron, hole or spin in the film in at least half of the cells, though the film's own bonds may take up or give a pair of electrons. A level under 0 or over the gap lies in a band. Two of the film's atoms count as bonded up to 0.33 Å over their covalent radii's sum, unless both are Si, Ge, B or P and they share two or more N, O or C neighbours. A bond is listed as broken or made only if their distance also changes by over 0.5 Å, and a metal's contacts with metals, Si or Ge aren't listed.", "stablest_charge_at_mid-gap": {"r²SCAN": "+2", "r²SCAN+rVV10": "+2", "PBEsol": "+2", "HSE06": "+2", "DD-PBE0": "+2"}, "its_mean_energy_of_solution_eV": {"from_its_crystal": {"r²SCAN": -0.64, "r²SCAN+rVV10": -0.72, "PBEsol": 0.53}, "from_the_free_atom": {"r²SCAN": -5.23, "r²SCAN+rVV10": -5.57, "PBEsol": -4.93, "HSE06": -5.11, "DD-PBE0": -5.05}}, "references'_moments_μB": {"the_free_atom": 2.0, "an_atom_of_its_crystal": {"r²SCAN": 0.7, "r²SCAN+rVV10": 0.7, "PBEsol": 0.6}}, "mean_charge_levels_over_the_valence_edge_eV": {"r²SCAN": {"+3/+2": 0.81, "+2/+1": 2.74, "+1/0": 3.12}, "r²SCAN+rVV10": {"+3/+2": 0.83, "+2/+1": 2.74, "+1/0": 3.1}, "PBEsol": {"+3/+2": 1.19, "+2/+1": 1.92, "+1/0": 2.29}, "HSE06": {"+3/+2": 1.01, "+2/+1": 3.65, "+1/0": 4.33}, "DD-PBE0": {"+3/+2": 1.36, "+2/+1": 3.86, "+1/0": 4.54}}, "methods_agree_on": {"the_stablest_charge": true, "the_sign_from_its_crystal": false, "the_sign_from_the_free_atom": true}, "by_charge": {"0": {"mean_from_its_crystal_eV": {"r²SCAN": 1.49, "r²SCAN+rVV10": 1.39, "PBEsol": 1.46}, "mean_from_the_free_atom_eV": {"r²SCAN": -3.1, "r²SCAN+rVV10": -3.46, "PBEsol": -4.0, "HSE06": -1.95, "DD-PBE0": -2.04}, "r²SCAN_lowest_sites": {"cell 1": {"from_its_crystal_eV": 1.4, "film's_bonds_changed": "none", "neighbours_Å": "O 1.84, O 1.88, O 2.09", "guest's_Bader_charge_e": 0.45, "cell's_moment_μB": 0, "highest_filled_level": {"over_the_film's_valence_edge_eV": 2.29, "share_on_the_guest": 0.81}, "atoms_within_3.6_Å_of_the_guest_xyz": "O 1.43 -1.13 -0.26; O -1.23 1.39 0.26; O -1.80 -1.05 -0.04; Ta 2.26 0.07 1.03; Ta -0.50 2.18 1.78; O 1.22 1.17 2.33; O -0.43 -0.18 -2.89; Ta -3.07 0.42 -0.21; O -0.18 -3.41 -0.36; O 3.15 1.44 0.16; Ta 0.96 0.97 -3.22; O 0.22 2.49 -2.47; O 0.82 3.28 1.05; Ta -1.97 -2.97 -0.52"}, "cell 2": {"from_its_crystal_eV": 1.61, "film's_bonds_changed": "none", "neighbours_Å": "O 1.85, O 1.87, O 2.41", "guest's_Bader_charge_e": 0.45, "cell's_moment_μB": 0, "highest_filled_level": {"over_the_film's_valence_edge_eV": 1.96, "share_on_the_guest": 0.83}, "atoms_within_3.6_Å_of_the_guest_xyz": "O -1.30 0.22 -1.29; O 1.44 0.44 1.10; O 0.57 -2.33 -0.25; Ta -2.16 1.33 0.00; Ta 1.89 1.80 -0.48; O 0.71 1.69 -2.04; O -0.49 -1.01 2.78; O -1.56 1.98 1.79; Ta 1.25 -0.09 2.87; O 2.88 0.20 -1.22; O 0.88 2.97 0.69; Ta -0.32 0.62 -3.16; O -3.24 0.00 0.65; O 0.83 -0.78 -3.31; O -1.44 3.17 -0.62"}, "cell 3": {"from_its_crystal_eV": 1.45, "film's_bonds_changed": "none", "neighbours_Å": "O 1.86, O 1.88, O 2.06, Ta 2.53", "guest's_Bader_charge_e": 0.35, "cell's_moment_μB": 0, "highest_filled_level": {"over_the_film's_valence_edge_eV": 1.86, "share_on_the_guest": 0.83}, "atoms_within_3.6_Å_of_the_guest_xyz": "O -1.21 0.93 1.06; O 1.18 -1.15 -0.91; O 0.20 1.92 -0.73; Ta 1.17 -2.00 1.02; Ta -1.34 -0.37 2.43; O -0.97 -0.63 -2.80; O 2.88 0.64 -0.73; O 1.99 -0.79 2.19; Ta -0.18 -2.37 -1.99; Ta -1.22 2.86 0.27; O -0.37 -2.06 2.36; O -2.77 -1.26 1.29; Ta 2.10 2.24 -1.31; O 0.22 -3.38 -0.32; O 0.05 0.44 3.42; O -2.04 -2.45 -1.52; O -2.37 2.26 -1.43"}}}, "+1": {"mean_from_its_crystal_eV": {"r²SCAN": 0.23, "r²SCAN+rVV10": 0.15, "PBEsol": 0.81}, "mean_from_the_free_atom_eV": {"r²SCAN": -4.36, "r²SCAN+rVV10": -4.7, "PBEsol": -4.65, "HSE06": -3.87, "DD-PBE0": -3.89}, "r²SCAN_lowest_sites": {"cell 1": {"from_its_crystal_eV": 0.08, "charge_correction_in_that_eV": 0.07, "film's_bonds_changed": "none", "neighbours_Å": "O 1.93, O 1.96, O 2.13, O 2.14", "guest's_Bader_charge_e": 0.86, "cell's_moment_μB": 1.0, "guest's_Hirshfeld_moment_μB": 0.99, "highest_filled_level": {"over_the_film's_valence_edge_eV": 2.37, "share_on_the_guest": 0.84}, "atoms_within_3.6_Å_of_the_guest_xyz": "O -0.40 -1.33 -1.34; O 1.04 1.38 0.92; O 0.27 -0.80 1.96; O -0.53 1.75 -1.11; O 2.15 -1.79 -0.24; Ta -1.66 -1.18 1.99; O -1.86 0.74 2.03; Ta 1.38 -1.92 -1.94; Ta 1.32 0.74 2.70; Ta 1.09 2.88 -0.38; O 2.14 1.69 -1.52; O -2.52 0.10 -2.11; O -1.20 -2.93 1.22; Ta -1.67 -1.39 -2.85"}, "cell 2": {"from_its_crystal_eV": 0.43, "charge_correction_in_that_eV": 0.07, "film's_bonds_changed": "none", "neighbours_Å": "O 1.94, O 1.96, O 2.00", "guest's_Bader_charge_e": 0.9, "cell's_moment_μB": 1.0, "guest's_Hirshfeld_moment_μB": 1.02, "highest_filled_level": {"over_the_film's_valence_edge_eV": 2.11, "share_on_the_guest": 0.85}, "atoms_within_3.6_Å_of_the_guest_xyz": "O -1.16 1.35 -0.77; O 0.86 -1.55 0.82; O -1.42 -0.33 1.37; Ta -1.25 -2.20 0.88; O -2.34 -1.27 -0.84; O 1.79 -0.58 -2.31; O 0.92 2.90 -0.49; O -0.78 2.27 2.17; O -0.59 -3.14 -0.74; Ta -3.08 0.98 -0.78; O -0.78 -0.92 -3.17; O 1.74 0.95 2.81"}, "cell 3": {"from_its_crystal_eV": 0.18, "charge_correction_in_that_eV": 0.08, "film's_bonds_changed": "none", "neighbours_Å": "O 1.86, O 1.88, O 1.99", "guest's_Bader_charge_e": 0.85, "cell's_moment_μB": 1.0, "guest's_Hirshfeld_moment_μB": 0.94, "highest_filled_level": {"over_the_film's_valence_edge_eV": 2.2, "share_on_the_guest": 0.82}, "atoms_within_3.6_Å_of_the_guest_xyz": "O 0.20 1.03 1.54; O -0.22 -1.57 -1.01; O -0.63 1.05 -1.57; O 2.67 -0.51 0.07; Ta -1.05 -0.18 2.52; O -1.94 -1.49 1.45; O 2.00 1.87 -0.91; O 0.57 -1.48 2.51; Ta -2.14 -2.21 -0.29; O 1.70 -0.39 -2.59; Ta 0.97 1.60 -2.60; Ta 0.83 -2.15 -2.47; O -2.71 -0.94 -1.78; O -2.53 1.00 2.16; Ta -2.47 1.11 -2.23; O -3.12 1.60 -0.57"}}}, "+2": {"mean_from_its_crystal_eV": {"r²SCAN": -0.64, "r²SCAN+rVV10": -0.72, "PBEsol": 0.53}, "mean_from_the_free_atom_eV": {"r²SCAN": -5.23, "r²SCAN+rVV10": -5.57, "PBEsol": -4.93, "HSE06": -5.11, "DD-PBE0": -5.05}, "r²SCAN_lowest_sites": {"cell 1": {"from_its_crystal_eV": -0.64, "charge_correction_in_that_eV": 0.28, "film's_bonds_changed": "none", "neighbours_Å": "O 1.92, O 1.99, O 2.10, O 2.20, O 2.24, O 2.26", "guest's_Bader_charge_e": 1.34, "cell's_moment_μB": 2.0, "guest's_Hirshfeld_moment_μB": 1.67, "highest_filled_level": {"over_the_film's_valence_edge_eV": 0.19, "share_on_the_guest": 0.36}, "lowest_empty_level": {"over_the_film's_valence_edge_eV": 2.83, "share_on_the_guest": 0.76}, "atoms_within_3.6_Å_of_the_guest_xyz": "O 0.70 1.37 1.15; O -0.94 -1.30 -1.18; O -0.47 -0.68 1.93; O 1.41 -1.69 -0.10; O -1.23 1.73 -0.70; O 1.24 1.38 -1.29; Ta 0.76 -2.04 -1.88; Ta 0.44 2.89 -0.15; Ta 0.67 0.71 2.93; O 1.46 -0.71 -2.87; Ta -2.36 -1.15 2.28; O -2.56 0.76 2.29"}, "cell 2": {"from_its_crystal_eV": -0.46, "charge_correction_in_that_eV": 0.21, "film's_bonds_changed": {"broken": {"Ta–O": 1}, "made": {"Ta–O": 2}}, "neighbours_Å": "O 1.98, O 2.00, O 2.04, O 2.07, O 2.12", "guest's_Bader_charge_e": 1.35, "cell's_moment_μB": 2.0, "guest's_Hirshfeld_moment_μB": 1.69, "highest_filled_level": {"over_the_film's_valence_edge_eV": 0.18, "share_on_the_guest": 0.66}, "lowest_empty_level": {"over_the_film's_valence_edge_eV": 3.0, "share_on_the_guest": 0.74}, "atoms_within_3.6_Å_of_the_guest_xyz": "O -1.39 0.40 -1.34; O -0.85 1.13 1.41; O 1.34 -0.32 1.50; O -1.41 -1.35 0.68; O 0.69 1.72 -1.03; Ta 0.59 1.32 2.71; Ta -2.31 -0.18 2.03; O 0.65 -3.02 0.06; O 1.82 2.19 1.30; Ta -1.11 2.45 -1.63; O 3.18 0.50 -0.34; O -0.67 -0.65 3.26; Ta 2.51 2.25 -0.62; Ta -1.38 -3.24 0.22"}, "cell 3": {"from_its_crystal_eV": -0.81, "charge_correction_in_that_eV": 0.3, "film's_bonds_changed": "none", "neighbours_Å": "O 1.98, O 1.98, O 2.03, O 2.03, O 2.10, O 2.47", "guest's_Bader_charge_e": 1.36, "cell's_moment_μB": 2.0, "guest's_Hirshfeld_moment_μB": 1.68, "highest_filled_level": {"over_the_film's_valence_edge_eV": 0.07, "share_on_the_guest": 0.59}, "lowest_empty_level": {"over_the_film's_valence_edge_eV": 2.88, "share_on_the_guest": 0.75}, "atoms_within_3.6_Å_of_the_guest_xyz": "O -0.85 -1.67 -0.63; O -0.39 0.72 1.81; O -1.28 0.92 -1.28; O 1.87 -0.64 0.46; O 1.19 1.66 -0.50; O 0.98 -0.48 -2.21; Ta 0.26 1.55 -2.38; Ta 2.64 1.35 0.61; Ta 0.13 -2.29 -2.15; O -2.47 -1.38 1.50; Ta -1.70 -0.32 2.83; O -0.15 -1.70 2.89; O 2.27 1.03 2.42; Ta 2.59 -2.31 0.75"}}}, "+3": {"mean_from_its_crystal_eV": {"r²SCAN": 0.42, "r²SCAN+rVV10": 0.32, "PBEsol": 0.98}, "mean_from_the_free_atom_eV": {"r²SCAN": -4.17, "r²SCAN+rVV10": -4.53, "PBEsol": -4.48, "HSE06": -3.72, "DD-PBE0": -3.71}, "r²SCAN_lowest_sites": {"cell 1": {"from_its_crystal_eV": 0.06, "charge_correction_in_that_eV": 0.51, "film's_bonds_changed": {"broken": {"Ta–O": 8}, "made": {"Ta–O": 10}}, "neighbours_Å": "O 1.82, O 1.84, O 1.88, O 1.88, O 1.93", "guest's_Bader_charge_e": 1.47, "cell's_moment_μB": 1.0, "guest's_Hirshfeld_moment_μB": 0.86, "highest_filled_level": {"over_the_film's_valence_edge_eV": -0.28, "share_on_the_guest": 0.4}, "lowest_empty_level": {"over_the_film's_valence_edge_eV": 1.39, "share_on_the_guest": 0.47}, "atoms_within_3.6_Å_of_the_guest_xyz": "O 0.06 -0.19 1.81; O 0.92 -1.53 -0.47; O -0.58 0.25 -1.77; O -1.26 1.37 0.29; O 1.51 1.08 -0.51; Ta -2.42 0.59 -1.12; O -1.13 -2.52 1.14; Ta 1.00 1.79 -2.28; O -2.79 -1.37 -0.73; O -0.33 2.93 -1.61; Ta -1.11 -1.55 2.79; Ta 0.80 1.17 3.09; O 2.13 1.90 1.95; Ta 1.34 -3.15 -1.07"}, "cell 2": {"from_its_crystal_eV": 0.59, "charge_correction_in_that_eV": 0.49, "film's_bonds_changed": "none", "neighbours_Å": "O 1.82, O 1.83, O 1.88, O 1.90, O 2.04, O 2.48", "guest's_Bader_charge_e": 1.43, "cell's_moment_μB": 1.0, "guest's_Hirshfeld_moment_μB": 0.88, "highest_filled_level": {"over_the_film's_valence_edge_eV": -0.38, "share_on_the_guest": 0.33}, "lowest_empty_level": {"over_the_film's_valence_edge_eV": 1.45, "share_on_the_guest": 0.46}, "atoms_within_3.6_Å_of_the_guest_xyz": "O -0.67 0.02 -1.69; O 0.88 -0.01 1.60; O 1.74 -0.06 -0.72; O -1.80 0.33 0.52; O 0.20 2.01 -0.26; O 0.36 -2.25 -0.98; Ta -1.66 1.84 -1.14; Ta 1.07 -0.91 -2.53; Ta 2.74 -0.63 1.09; O -1.38 -1.82 2.15; Ta 1.77 2.27 -1.32; Ta -2.25 -0.23 2.29; O -0.90 1.22 2.90; O 1.22 1.27 -2.88; Ta 1.06 1.45 3.05; O 2.54 -2.43 0.56"}, "cell 3": {"from_its_crystal_eV": 0.61, "charge_correction_in_that_eV": 0.64, "film's_bonds_changed": "none", "neighbours_Å": "O 1.79, O 1.86, O 1.89, O 2.02, O 2.11", "guest's_Bader_charge_e": 1.51, "cell's_moment_μB": 1.0, "guest's_Hirshfeld_moment_μB": 0.94, "lowest_empty_level": {"over_the_film's_valence_edge_eV": 0.83, "share_on_the_guest": 0.46}, "atoms_within_3.6_Å_of_the_guest_xyz": "O -0.27 -1.37 -1.12; O 0.00 1.21 1.41; O -1.71 -0.51 0.61; O 2.00 -0.21 -0.01; O -0.75 1.17 -1.58; O 0.13 -1.33 2.32; Ta -1.33 0.14 2.49; O 1.74 2.19 -1.00; O 1.50 -0.15 -2.74; Ta -2.36 -1.99 -0.53; Ta 0.76 1.86 -2.71; Ta 0.67 -1.96 -2.69; Ta 2.94 -1.83 0.25; Ta 3.04 1.71 0.18; O -2.87 -0.69 -1.99; O 2.64 1.39 2.01"}}}}, "charges_with_no_value": {"−1": "In r²SCAN an electron lies in the film, away from the guest, in most or all of the cells."}, "run_times": ["the guest's starting places, by geometry alone, 3 runs: 7 s each on 4 vCPUs (Intel Xeon).", "relaxations with a learned potential, and not DFT, 30 runs (106 atoms): 6 to 15 s each on one shared H100.", "relaxations at each charge, in r²SCAN at the searches' cutoff, in our DFT code, 3 runs (106 atoms): 246 to 305 s each on one H100.", "relaxations at each charge, in r²SCAN at the searches' cutoff, in our DFT code, 12 runs (106 atoms): 610 to 2,361 s each on 4 vCPUs (AMD EPYC 9755).", "relaxations of the film with the guest taken out, in r²SCAN at the searches' cutoff, in our DFT code, 4 runs (105 atoms): 209 to 477 s each on 4 vCPUs (AMD EPYC 9755).", "single points in r²SCAN, with the search for lower states, in our DFT code (105 atoms): 157 s on 8 vCPUs (AMD EPYC 9755).", "single points in r²SCAN, then r²SCAN+rVV10, then PBEsol, with the search for lower states, in our DFT code, 15 runs (105 to 106 atoms): 105 to 745 s each on 8 vCPUs (AMD EPYC, AMD EPYC 9755).", "single points in HSE06, then DD-PBE0, with the search for lower states, in our DFT code, 3 runs (105 atoms): 15 to 18 s each on one H200.", "single points in HSE06, then DD-PBE0, with the search for lower states, in our DFT code, 12 runs (106 atoms): 32 to 80 s each on one H100.", "the free atom in r²SCAN, in our DFT code (1 atoms): 366 s on 8 vCPUs (AMD EPYC).", "the free atom in r²SCAN+rVV10, in our DFT code (1 atoms): 402 s on 8 vCPUs (AMD EPYC).", "the free atom in PBEsol, in our DFT code (1 atoms): 344 s on 8 vCPUs (AMD EPYC).", "the free atom in HSE06, in our DFT code (1 atoms): 171 s on 8 vCPUs (AMD EPYC).", "the free atom in DD-PBE0, in our DFT code (1 atoms): 319 s on 8 vCPUs (AMD EPYC).", "the guest's own crystal, relaxed in r²SCAN, in our DFT code (1 atoms): 9 s on 8 vCPUs (AMD EPYC).", "the guest's own crystal, relaxed in r²SCAN+rVV10, in our DFT code (1 atoms): 8 s on 8 vCPUs (AMD EPYC).", "the guest's own crystal, relaxed in PBEsol, in our DFT code (1 atoms): 8 s on 8 vCPUs (AMD EPYC)."]}